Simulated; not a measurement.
{"formula": "PaIrSi2", "space_group": "Cmcm", "property": "band gap", "method": {"name": "HSE06, without phonons or spin–orbit coupling", "program": "dft", "known_error": "In our tests HSE06 closed several narrow gaps, of up to 0.3 eV, and an optical one of 0.75 eV. A zero can also be false where the real crystal has a lower symmetry."}, "notes": ["The remaining notes are on the crystal's structure and ground state.", "Few compounds of Pa have been made, so a missing competing phase is likelier than usual.", "DFT can miss strong correlation in the 5f bands of protactinium, so the real states at the Fermi level may be quite different."], "values": {"band_gap_eV": 0.0, "band_gap_with_spin_orbit_eV": null}, "structure": {"cell": {"a": 4.097, "b": 16.584, "c": 4.16}, "sites": [["Pa", "4c", 0, 0.1038, 0.25], ["Ir", "4c", 0, 0.325, 0.25], ["Si", "4c", 0, 0.4663, 0.25], ["Si", "4c", 0, 0.7496, 0.25]], "relaxed_in": "r²SCAN", "starting_structure": "a calculated one from the Open Quantum Materials Database"}, "ground_state": {"method": "r²SCAN", "program": "dft", "energy_above_hull_meV_per_atom": 0, "band_gap_eV": 0.0, "band_gap_with_spin_orbit_eV": 0.0, "magnetic_order": "none"}, "notes_on_the_results": {"notes": ["HSE06 with spin–orbit coupling wasn't run, since so plain a metal would have no gap with it either."]}, "run_times": {"this_property": ["HSE06 single point with band energies (8 atoms, 100 k-points, bands at 12 k-points): 78 s on 16 vCPUs (AMD EPYC)."]}}